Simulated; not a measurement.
{"formula": "BaWO4", "space_group": "I4_1/a", "property": "how the gap and the moments change with volume and pressure", "method": {"name": "a calculation under pressure, starting from the crystal as relaxed in r²SCAN", "program": "VASP 6.6.1", "run_in": "r²SCAN", "as_run": ["VASP calculated the response to pressure, in r²SCAN."], "in_general": "The crystal is held at 2% less and more volume, or 1% if its gap is narrow, with its shape and atoms relaxed, in the ground state's own method and magnetic order. The gap is that method's own, and not a hybrid's. No slope counts where the two sides differ widely, as when another band edge or spin state takes over. Our DFT code or VASP gives each cell's forces, stress, moments and levels. Our DFT code relaxes the atoms, and our own scripts do so for VASP, whose stress they correct for its cutoff. They also choose the cells and take differences."}, "structure": {"origin_choice": 2, "cell": {"a": 5.643, "c": 12.69}, "sites": [["Ba", "4a", 0, 0.25, 0.125], ["W", "4b", 0, 0.25, 0.625], ["O", "16f", 0.1246, 0.0192, 0.7037]], "relaxed_in": "r²SCAN", "starting_structure": "a calculated one from the Materials Project"}, "values": {"gap's_slope_with_the_logarithm_of_the_volume_in_eV": 0.21, "gap's_slope_with_pressure_in_meV_per_GPa": -3.4, "least_direct_gap's_slope_with_the_logarithm_of_the_volume_in_eV": -0.28, "growth_of_the_moments_for_1%_more_volume_in_%": null, "bulk_modulus_under_hydrostatic_pressure_in_GPa": 63}, "notes_on_the_results": {"notes": ["VASP calculated the response to pressure, in r²SCAN.", "Under pressure: with 2% less and more volume (steps of 0.02 in ln V), and the shape and atoms relaxed, the pressure changes by +1.32 and −1.21 GPa, which is a bulk modulus of 63.2 GPa. Each 1% of volume changes a by 0.27% and c by 0.45%.", "The r²SCAN gap changes by −5 meV when squeezed and by +4 meV when stretched, so dE/d ln V is 0.21 eV and dE/dP is −3.4 meV per GPa.", "The least direct gap changes by +6 meV when squeezed and by −5 meV when stretched, so its dE/d ln V is −0.28 eV and its dE/dP is 4.4 meV per GPa."]}, "run_times": {"this_calculation": ["The learned potential PET-OMat, finite-difference Hessian to precondition DFT's relaxation, 7 runs (12 atoms): 9 to 13 s each on 4 vCPUs (AMD EPYC), summing to 76 s.", "VASP, r²SCAN relaxation in a fixed cell, 7 runs (12 atoms, 200 k-points): from 3.8 min (2 steps) to 8.2 min (4 steps) on 16 vCPUs, summing to 39 min.", "VASP, r²SCAN single point with band energies, 3 runs (12 atoms, 4×4×4 k-mesh, bands at 44 k-points): 4.2 to 4.3 min each on 4 vCPUs (Intel Xeon), summing to 13 min.", "Together these used 11 vCPU-hours."]}}